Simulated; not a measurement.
{"formula": "YbCl2", "space_group": "Pbca", "property": "relaxed structure and ground state", "method": {"name": "PBE", "program": "dft", "in_general": "The crystal is relaxed with density functional theory in a plane-wave PAW code, using PBE, a GGA functional, with spin. DFT starts from a learned potential's guess (PET-MAD or PET-OMat) where that lies near the starting structure, and from the starting structure too where the guess goes far. A few collinear magnetic orders are tried wherever a moment survives, and the relaxation keeps the starting symmetry unless such an order lowers it. All this is at 0 K, for perfectly ordered crystals, without zero-point energy, spin–orbit coupling, a Hubbard U or long-range dispersion forces."}, "caution": "Some of these results are doubtful; see the notes after them.", "structure": {"cell": {"a": 6.741, "b": 13.243, "c": 6.953}, "sites": [["Yb", "8c", 0.2319, 0.1125, 0.0452], ["Cl", "8c", 0.0017, 0.0278, 0.7376], ["Cl", "8c", 0.1385, 0.7085, 0.3806]], "relaxed_in": "PBE", "starting_structure": "a calculated one from the Materials Project", "before_relaxation": {"space_group": "Pbca", "cell": {"a": 6.635, "b": 13.047, "c": 6.851}, "sites": [["Yb", "8c", 0.2323, 0.1123, 0.0446], ["Cl", "8c", 0.0001, 0.0276, 0.7378], ["Cl", "8c", 0.1372, 0.7086, 0.379]]}}, "values": {"volume_Å3_per_atom": 25.86, "density_g_per_cm3": 5.22, "formation_energy_eV_per_atom": -2.273, "band_gap_eV": 0.86, "least_direct_gap_eV": 0.86, "magnetic_order": "none"}, "notes_on_the_results": {"notes": ["Relaxed YbCl₂: space group Pbca, 24 atoms in the primitive cell, 25.86 Å³ per atom, 5.22 g/cm³", "Neighbours: Yb has 7 Cl at 2.77 to 2.91 Å. Cl1 has 4 Yb (2 at 2.87, 1 at 2.90 and 1 at 2.91 Å). Cl2 has 3 Yb (1 at 2.77, 1 at 2.80 and 1 at 2.85 Å).", "DFT ends in this structure both from the starting structure and from a learned potential's guess.", "Formation energy: −2.273 eV per atom, from fcc Yb (space group Fm-3m) and Cl₂ molecules.", "Magnetism: no moments survive from a start with parallel spins.", "Band gap (PBE): 0.86 eV, direct, at Γ. The valence bands are as high at the zone-boundary point k = (0.5, 0, 0), to within 0.01 eV. But PBE puts ytterbium's filled 4f states too high, so the real gap may be much wider. Here k is in the reciprocal axes of the conventional cell."], "on_the_method": {"caveats": ["The valence bands are as high at the zone-boundary point k = (0.5, 0, 0), to within 0.01 eV. But PBE puts ytterbium's filled 4f states too high, so the real gap may be much wider."]}}, "run_times": {"this_calculation": ["PBE single point, 4 runs (24 atoms): from 26 s (64 k-points) to 93 s (18 k-points, spin-polarised) on 4 vCPUs, summing to 3.7 min.", "PBE relaxation (24 atoms, 36 k-points, 6 steps): 40 s on 16 vCPUs (AMD EPYC).", "PBE relaxation, 2 runs (24 atoms, 18 k-points): 25 s (2 steps) and 39 s (4 steps) on 4 vCPUs (AMD EPYC).", "PBE single point with band energies, 2 runs (24 atoms, 48 k-points): 12 s (bands at 21 k-points) and 22 s (bands at 72 k-points) on 16 vCPUs (AMD EPYC).", "Together these used 39 vCPU-minutes."]}}